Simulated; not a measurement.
{"material": "amorphous Al₀.₈Ga₀.₂O₁.₅ on Si", "family": "amorphous insulators on silicon, germanium and other cubic channels", "design": {"channel": "Si", "host": "Al", "guest": "Ga", "share": 0.2, "nitrogen": 0}, "what": "one cell of amorphous Al₀.₈Ga₀.₂O₁.₅", "formula": "Al40Ga10O75", "method": "Quenched from the melt with the learned potential PET-MAD, which also gave the vibrations, and relaxed with its cell in r²SCAN (our DFT code). The gap with vibrations is from one snapshot, so its difference from the gap at rest is noisy. A gap is at Γ. It passes over one filled level for every 20 anions, and up to as many empty ones that are spread over fewer than ten atoms. Our DFT code is version 0.2.0, and VASP is version 6.6.1, in our patched build r10. PET-MAD gives forces in two ways, as the gradient of its energy and by a quicker direct prediction, which needn't agree with it. This cell was quenched with the gradient, and the glasses in the method's own check against measurements with the direct forces. The optical permittivity is from r²SCAN in VASP.", "check_against_measurements": {"summary": "This method failed its check, against internal photoemission from one group on 12 channels and photoemission from seven groups on silicon. Between channels, a change in the insulator's conduction edge over the channel's valence edge was 0.68 eV off (root mean square), where 0.5 was allowed and predicting no change gives 0.70. A change of insulator was 0.69 eV off for electrons, against 0.64, and 0.87 for holes, against 0.92. Without silica, both were about twice as far off as predicting no change. Against internal photoemission, the conduction edges of insulators other than silica lay 0.5 eV too low on silicon, on average, and 0.5 eV too high on germanium. Barriers for holes were 0.7 eV too high on average, and Al₂O₃'s and HfO₂'s on silicon 0.9 to 2.3 eV too high. Nine of the alloy channels weren't compared, SiGe among them. The channel's gap, which the barrier for electrons subtracts, is unchecked, as are the density, the permittivity and the bonds.", "properties": {}}, "caveats": ["By our own rule, a cell is partly crystallised if its cations' strongest Bragg peak is over half a perfect crystal's. Glassy ones have 0.15 to 0.4 of it, and some lie between.", "The hybrid's gaps of these glasses can miss those of real films by about 2 eV either way. Silica's is 9.9 eV against a measured 8.9 (Afanas'ev and Stesmans, 2000)."], "quench_ps": 14.4, "partly_crystallised": false, "density_g_cm3": 3.374, "optical_permittivity_zz": 2.802, "gap_ev": {"r2scan": 3.648, "hse06": 4.798, "dielectric_dependent_pbe0": 6.632, "dielectric_dependent_pbe0_with_vibrations": 6.411}, "cations": {"Al": {"anions_around": 4.475, "median_bond_angstrom": 1.788}, "Ga": {"anions_around": 4.6, "median_bond_angstrom": 1.901}}, "largest_force_left_ev_angstrom": 0.021, "structure_from_learned_potential": {"lattice_angstrom": [[11.434, 0.0, 0.0], [0.0, 11.434, 0.0], [0.0, 0.0, 11.434]], "sites_fractional": [["O", 0.8211, 0.7901, 0.3747], ["O", 0.2093, 0.4307, 0.0447], ["O", 0.1476, 0.3657, 0.2756], ["O", 0.4819, 0.0673, 0.7264], ["Al", 0.9731, 0.8743, 0.8209], ["O", 0.2501, 0.8513, 0.0665], ["Al", 0.437, 0.2068, 0.1079], ["O", 0.1633, 0.1584, 0.3908], ["Al", 0.6253, 0.8264, 0.921], ["O", 0.3188, 0.8133, 0.8037], ["O", 0.1369, 0.3224, 0.6131], ["O", 0.0841, 0.0076, 0.212], ["Al", 0.6269, 0.5454, 0.8467], ["O", 0.7483, 0.5, 0.4508], ["Al", 0.8164, 0.7718, 0.5216], ["O", 0.8386, 0.2915, 0.8837], ["Al", 0.6412, 0.5229, 0.3359], ["Al", 0.0653, 0.6107, 0.8731], ["Al", 0.3718, 0.6447, 0.3086], ["Al", 0.4056, 0.0956, 0.584], ["Ga", 0.8108, 0.0567, 0.8902], ["Ga", 0.0875, 0.3725, 0.9683], ["Al", 0.2357, 0.24, 0.2765], ["Al", 0.129, 0.1719, 0.5517], ["O", 0.182, 0.2695, 0.8637], ["Al", 0.4675, 0.3758, 0.2877], ["Ga", 0.195, 0.9273, 0.9242], ["O", 0.0356, 0.7766, 0.2327], ["Al", 0.1689, 0.5198, 0.2833], ["O", 0.9721, 0.1615, 0.5679], ["O", 0.4354, 0.2068, 0.9538], ["Al", 0.2475, 0.2931, 0.7172], ["O", 0.3392, 0.9368, 0.5942], ["O", 0.8842, 0.113, 0.0224], ["Ga", 0.5368, 0.2006, 0.8339], ["O", 0.1503, 0.768, 0.5865], ["Al", 0.842, 0.3712, 0.4754], ["Al", 0.3917, 0.783, 0.0588], ["O", 0.6706, 0.7276, 0.5695], ["O", 0.5259, 0.2017, 0.5556], ["O", 0.4084, 0.7594, 0.431], ["O", 0.125, 0.0028, 0.5511], ["Al", 0.9177, 0.8739, 0.2996], ["Al", 0.6308, 0.0035, 0.7164], ["O", 0.37, 0.2763, 0.331], ["O", 0.7395, 0.5215, 0.7435], ["O", 0.2414, 0.5902, 0.4059], ["O", 0.9915, 0.7186, 0.7903], ["O", 0.1177, 0.0569, 0.9919], ["O", 0.213, 0.5848, 0.8504], ["O", 0.117, 0.9164, 0.7817], ["Al", 0.6666, 0.1451, 0.5078], ["Ga", 0.1665, 0.8682, 0.201], ["O", 0.7272, 0.282, 0.5397], ["O", 0.5681, 0.4833, 0.5858], ["O", 0.5953, 0.3288, 0.7664], ["O", 0.273, 0.1619, 0.6319], ["O", 0.8703, 0.9335, 0.1672], ["O", 0.4432, 0.7504, 0.2001], ["Ga", 0.9507, 0.006, 0.5745], ["O", 0.6697, 0.1276, 0.3546], ["Al", 0.9878, 0.381, 0.2696], ["Al", 0.5417, 0.0436, 0.3156], ["Ga", 0.5702, 0.7729, 0.4553], ["O", 0.3412, 0.6196, 0.6465], ["Al", 0.2221, 0.6336, 0.5545], ["O", 0.6695, 0.1005, 0.8317], ["O", 0.3683, 0.655, 0.9822], ["Al", 0.0388, 0.4298, 0.5743], ["O", 0.7278, 0.2789, 0.1203], ["O", 0.9728, 0.8811, 0.9791], ["O", 0.2639, 0.604, 0.1927], ["O", 0.0185, 0.5362, 0.2362], ["O", 0.9955, 0.4713, 0.8673], ["O", 0.5811, 0.8725, 0.7772], ["O", 0.3138, 0.0286, 0.8892], ["Ga", 0.8587, 0.4107, 0.7846], ["O", 0.865, 0.6767, 0.0702], ["Al", 0.7267, 0.5695, 0.5917], ["Al", 0.9924, 0.0125, 0.0792], ["Al", 0.1102, 0.0145, 0.377], ["Al", 0.8301, 0.8349, 0.0572], ["O", 0.0947, 0.6457, 0.0232], ["O", 0.6223, 0.6764, 0.3394], ["O", 0.6182, 0.3607, 0.3196], ["Al", 0.5941, 0.3313, 0.6138], ["Al", 0.2416, 0.5769, 0.0292], ["O", 0.8543, 0.3053, 0.3204], ["Al", 0.999, 0.6543, 0.1421], ["O", 0.99, 0.4149, 0.4312], ["O", 0.6828, 0.5291, 0.182], ["Al", 0.3495, 0.9033, 0.4435], ["O", 0.51, 0.0982, 0.1813], ["O", 0.8718, 0.6412, 0.5826], ["O", 0.2275, 0.9055, 0.349], ["Al", 0.5937, 0.781, 0.2318], ["Al", 0.1988, 0.901, 0.6498], ["O", 0.6733, 0.4776, 0.9766], ["Al", 0.0064, 0.7023, 0.6327], ["O", 0.8892, 0.9923, 0.7682], ["O", 0.9782, 0.333, 0.0974], ["Ga", 0.4283, 0.9308, 0.827], ["O", 0.6675, 0.6799, 0.9158], ["O", 0.4343, 0.034, 0.4302], ["Ga", 0.2491, 0.1594, 0.967], ["O", 0.4911, 0.3532, 0.1333], ["Al", 0.7175, 0.6213, 0.0569], ["O", 0.4843, 0.5741, 0.801], ["O", 0.9636, 0.9765, 0.4026], ["O", 0.6792, 0.7735, 0.1092], ["Al", 0.8568, 0.2646, 0.0307], ["O", 0.4882, 0.8703, 0.9788], ["O", 0.9246, 0.8481, 0.6041], ["Al", 0.4389, 0.5037, 0.6706], ["Al", 0.7191, 0.252, 0.2755], ["O", 0.8989, 0.4019, 0.6297], ["O", 0.4684, 0.5232, 0.3256], ["O", 0.6957, 0.016, 0.5811], ["Al", 0.3449, 0.6581, 0.8167], ["O", 0.3696, 0.3745, 0.6962], ["O", 0.2809, 0.1928, 0.1286], ["O", 0.0927, 0.5668, 0.6105], ["O", 0.5873, 0.8957, 0.3341], ["O", 0.7515, 0.909, 0.9466], ["Al", 0.6339, 0.4027, 0.1023]]}, "structure_after_r2scan": {"lattice_angstrom": [[11.181, 0.011, 0.246], [0.011, 11.764, 0.171], [0.246, 0.171, 11.144]], "sites_fractional": [["O", 0.7798, 0.8274, 0.4159], ["O", 0.2214, 0.4338, 0.0396], ["O", 0.1559, 0.3675, 0.2777], ["O", 0.4897, 0.0565, 0.7283], ["Al", 0.9402, 0.8709, 0.8181], ["O", 0.2368, 0.8536, 0.0718], ["Al", 0.4356, 0.2158, 0.1086], ["O", 0.1629, 0.1517, 0.3933], ["Al", 0.636, 0.817, 0.9146], ["O", 0.3232, 0.8062, 0.7772], ["O", 0.1429, 0.3205, 0.6119], ["O", 0.068, 0.001, 0.2246], ["Al", 0.6208, 0.5409, 0.844], ["O", 0.7566, 0.5061, 0.4381], ["Al", 0.7996, 0.782, 0.5624], ["O", 0.8528, 0.2803, 0.8829], ["Al", 0.6422, 0.5284, 0.3288], ["Al", 0.0589, 0.6078, 0.882], ["Al", 0.3736, 0.6487, 0.308], ["Al", 0.4082, 0.0852, 0.5805], ["Ga", 0.8367, 0.1218, 0.8659], ["Ga", 0.1038, 0.3724, 0.964], ["Al", 0.2372, 0.2398, 0.2811], ["Al", 0.1275, 0.1691, 0.5573], ["O", 0.1946, 0.27, 0.8606], ["Al", 0.4659, 0.3844, 0.2835], ["Ga", 0.1604, 0.9329, 0.9348], ["O", 0.0158, 0.7747, 0.2526], ["Al", 0.1714, 0.5176, 0.2882], ["O", 0.9683, 0.1685, 0.5656], ["O", 0.4271, 0.1976, 0.9515], ["Al", 0.2602, 0.2888, 0.7074], ["O", 0.3361, 0.9389, 0.5903], ["O", 0.876, 0.1143, 0.0304], ["Ga", 0.5408, 0.1851, 0.8345], ["O", 0.1414, 0.7651, 0.5897], ["Al", 0.8437, 0.3749, 0.4763], ["Al", 0.3796, 0.7877, 0.0499], ["O", 0.6538, 0.7134, 0.5764], ["O", 0.5278, 0.191, 0.5548], ["O", 0.4226, 0.7626, 0.4237], ["O", 0.1164, 0.0024, 0.566], ["Al", 0.8947, 0.8813, 0.317], ["Al", 0.6458, 0.0015, 0.7271], ["O", 0.3737, 0.2791, 0.3302], ["O", 0.7372, 0.5223, 0.7373], ["O", 0.2394, 0.5941, 0.4068], ["O", 0.9769, 0.7084, 0.8036], ["O", 0.1087, 0.0718, 0.9992], ["O", 0.2091, 0.5829, 0.8474], ["O", 0.1029, 0.8969, 0.7898], ["Al", 0.6776, 0.1497, 0.5109], ["Ga", 0.1528, 0.8657, 0.2143], ["O", 0.721, 0.289, 0.5326], ["O", 0.5735, 0.4796, 0.5786], ["O", 0.6041, 0.31, 0.7644], ["O", 0.2767, 0.1583, 0.631], ["O", 0.8517, 0.9273, 0.1738], ["O", 0.4361, 0.7506, 0.19], ["Ga", 0.9337, 0.0177, 0.5944], ["O", 0.6803, 0.1295, 0.3544], ["Al", 0.9949, 0.3815, 0.268], ["Al", 0.5549, 0.0483, 0.3053], ["Ga", 0.6006, 0.7799, 0.4355], ["O", 0.3391, 0.6145, 0.6393], ["Al", 0.215, 0.6352, 0.5561], ["O", 0.6764, 0.0893, 0.8493], ["O", 0.3635, 0.6648, 0.9722], ["Al", 0.042, 0.4268, 0.578], ["O", 0.7334, 0.2856, 0.1229], ["O", 0.9873, 0.8878, 0.994], ["O", 0.2684, 0.5994, 0.1912], ["O", 0.0204, 0.5339, 0.2382], ["O", 0.9907, 0.4687, 0.8771], ["O", 0.5959, 0.8674, 0.7684], ["O", 0.3005, 0.0131, 0.8858], ["Ga", 0.8521, 0.4167, 0.7924], ["O", 0.8653, 0.679, 0.0767], ["Al", 0.7231, 0.5675, 0.582], ["Al", 0.9816, 0.0156, 0.0903], ["Al", 0.1044, 0.0108, 0.3925], ["Al", 0.8382, 0.8336, 0.0528], ["O", 0.0951, 0.6462, 0.0301], ["O", 0.6332, 0.6817, 0.3142], ["O", 0.6179, 0.3686, 0.3161], ["Al", 0.5732, 0.3267, 0.6118], ["Al", 0.243, 0.5781, 0.0284], ["O", 0.8596, 0.3097, 0.321], ["Al", 0.9967, 0.6574, 0.1547], ["O", 0.9961, 0.4168, 0.4326], ["O", 0.6799, 0.5296, 0.1683], ["Al", 0.3587, 0.9003, 0.4386], ["O", 0.5239, 0.1161, 0.1747], ["O", 0.8698, 0.6502, 0.5781], ["O", 0.2252, 0.9049, 0.356], ["Al", 0.585, 0.7875, 0.2106], ["Al", 0.1966, 0.8912, 0.6588], ["O", 0.6941, 0.467, 0.9604], ["Al", 0.0002, 0.6959, 0.6453], ["O", 0.9113, 0.0228, 0.7716], ["O", 0.9908, 0.3299, 0.0996], ["Ga", 0.4238, 0.9209, 0.8191], ["O", 0.6477, 0.6675, 0.9155], ["O", 0.4442, 0.0302, 0.4246], ["Ga", 0.2543, 0.1498, 0.9655], ["O", 0.4914, 0.3595, 0.1235], ["Al", 0.7217, 0.6236, 0.0475], ["O", 0.4756, 0.5584, 0.7982], ["O", 0.9536, 0.9691, 0.4235], ["O", 0.6774, 0.7843, 0.0841], ["Al", 0.8684, 0.2626, 0.0418], ["O", 0.489, 0.8691, 0.9697], ["O", 0.9041, 0.8523, 0.6482], ["Al", 0.4387, 0.5042, 0.6594], ["Al", 0.7208, 0.2606, 0.2817], ["O", 0.8964, 0.3992, 0.6343], ["O", 0.4702, 0.5276, 0.3242], ["O", 0.7276, 0.032, 0.5938], ["Al", 0.3426, 0.6575, 0.8072], ["O", 0.3908, 0.3641, 0.6675], ["O", 0.2783, 0.1915, 0.1327], ["O", 0.0869, 0.5626, 0.6175], ["O", 0.5885, 0.9015, 0.3054], ["O", 0.7918, 0.8589, 0.9026], ["Al", 0.6405, 0.4036, 0.0947]]}, "run_times": ["r²SCAN and HSE06 on the channel's crystal in our DFT code (8 atoms): 26 s on 16 vCPUs (Intel Xeon).", "melt and quench of the insulator on the channel with PET-MAD, 10 runs (239 atoms): 828 to 1,160 s each on 16 vCPUs (AMD EPYC, Intel Xeon).", "r²SCAN relaxation of the stack in our DFT code, 10 runs (239 atoms): 98 to 275 s each on 16 vCPUs (AMD EPYC, Intel Xeon).", "melt, quench and vibrations of the glass with PET-MAD, on its energy's gradient, 6 runs (125 atoms): 4,374 to 4,922 s each on 4 vCPUs (AMD EPYC).", "r²SCAN relaxation of the glass in our DFT code, 6 runs (125 atoms): 120 to 239 s each on 16 vCPUs (AMD EPYC, Intel Xeon).", "levels of the glass in our DFT code, once with HSE06 and twice with dielectric-dependent PBE0, 6 runs (125 atoms): 197 to 391 s each on 16 vCPUs (AMD EPYC, Intel Xeon)."]}